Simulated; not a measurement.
{"formula": "HfPd2Cu", "space_group": "Pmmn", "property": "Bader charges", "method": {"name": "r²SCAN, with Bader's analysis of the density", "program": "our DFT code", "known_error": "In our tests on over 100 crystals, our DFT code's and VASP's mean charges of an element differed by 0.01 e in the median, and by about 0.3 e at most, in perchlorates, where our DFT code's match a calculation with all the electrons."}, "notes": ["A Bader charge is not an oxidation state: in a salt it's usually smaller, and in an alloy it also counts how the atoms share the space.", "Our own script averages the atoms' charges, and gives any maximum of the density on a bond between two like atoms of a non-metal or metalloid to those atoms.", "Electrons between the atoms, as in an electride, count as an atom's unless the density has a maximum there.", "The values leave out spin–orbit coupling."], "caution": "The crystal's structure or ground state is in some doubt; see the notes after the results.", "values": {"mean_charges_e": {"Hf": 1.79, "Pd": -0.8, "Cu": -0.19}, "mean_basin_volumes_Å3": {"Hf": 12.6, "Pd": 17.8, "Cu": 13.1}}, "structure": {"origin_choice": 2, "cell": {"a": 4.567, "b": 5.55, "c": 4.827}, "sites": [["Hf", "2a", 0.25, 0.25, 0.1574], ["Pd", "4e", 0.25, 0.5003, 0.6745], ["Cu", "2b", 0.25, 0.75, 0.187]], "relaxed_in": "r²SCAN", "starting_structure": "a calculated one from the Alexandria database"}, "ground_state": {"method": "r²SCAN", "program": "our DFT code", "energy_above_hull_meV_per_atom": 32, "magnetic_order": "none"}, "notes_on_the_results": {"notes": ["The remaining notes are on the crystal's structure and ground state.", "Another structure of this formula, one from OQMD in space group I4/mmm, lies 11 meV per atom below the crystal."]}, "run_times": {"this_property": ["Our DFT code, r²SCAN single point with Bader charges (8 atoms, 756 k-points): 44 s on 4 vCPUs (AMD EPYC)."]}}